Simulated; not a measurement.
{"formula": "AgCd2GaSe4", "space_group": "I-42m", "property": "point defect", "of": {"defect": "F on Se's site"}, "method": {"name": "r²SCAN+rVV10 supercell at one k-point, searched from several starting structures in PBEsol, corrected for its size, and set against HSE06's band edges", "program": "VASP 6.6.1, with our DFT code for the band edges and the permittivity, and pydefect 0.10.1 for the correction", "known_error": "Twenty donors' levels were 0.15 eV from measured ones on average, but the seven deeper than 0.1 eV were 0.4 off and the worst 1.4; formation energies were 0.5 eV off for Schottky and Frenkel pairs, nearly all in halides, and a like calculation of neutral oxygen vacancies was 0.8 eV off."}, "notes": ["Charges from +1 to −1 were calculated, in a supercell of 48 atoms whose images lie 11.2 Å apart. There, at one mean-value k-point, away from Γ, VASP relaxed twelve defect structures with PBEsol, and then, with r²SCAN+rVV10, the best at each charge that the defect held. A relaxation stops, often at its first step in the second functional, once it is predicted to gain under 4 meV more in the first or 8 meV in the second, and that gain is counted. One that runs out of steps may have up to 50 meV left. The size correction (after Kumagai and Oba) uses a static permittivity of 10.1 to 10.2 by axis.", "F₂ is taken as no richer than at 1000 K and 1 bar, and all else is at 0 K.", "Only the nearest neighbours are listed, so longer bonds may be left out.", "The remaining notes are on the crystal's structure and ground state.", "r²SCAN+rVV10 puts Cu's and Ag's filled d levels too high, so such a compound's gap is typically 0.6 to 1.1 eV too narrow, and can close."], "values": {"host_band_gap_eV": 1.44, "stable_charges": [1, -1], "transition_levels": [{"charges": "+1/-1", "above_valence_band_eV": 1.25, "below_conduction_band_eV": 0.2}], "formation_energy_with_fermi_level_at_valence_band_top_eV": {"+1": 0.65, "-1": 3.15}, "formation_energy_with_fermi_level_in_mid_gap_eV": 1.37, "growth_for_these_energies": {"favours_the_defect": "most", "chemical_potentials_from_elements_at_0_K_eV": {"F": -3.53, "Se": -0.44}, "in_equilibrium_with": ["elemental Ag", "solid CdSe from the Materials Project", "solid AgGaSe₂ from the Materials Project", "solid GaF₃ from the Materials Project", "solid CdGa₂Se₄ from the Materials Project"]}}, "structure": {"cell": {"a": 6.053, "c": 11.533}, "sites": [["Ag", "2a", 0, 0, 0], ["Cd", "4d", 0, 0.5, 0.25], ["Ga", "2b", 0, 0, 0.5], ["Se", "8i", 0.2334, 0.2334, 0.383]], "relaxed_in": "r²SCAN+rVV10", "starting_structure": "a calculated one from the Alexandria database"}, "ground_state": {"method": "r²SCAN+rVV10", "program": "our DFT code", "energy_above_hull_meV_per_atom": 2, "magnetic_order": "none"}, "notes_on_the_results": {"notes": ["Aligned by the mean electrostatic potential, HSE06's valence-band top lies 0.33 eV below r²SCAN+rVV10's, and its conduction-band bottom 0.26 eV above r²SCAN+rVV10's, whose gap is 0.86 eV with the supercell's settings. Unless it is said below, a deep level stays put while those edges move, so its depth changes by that edge's shift.", "The level (+1/−1) takes more than one electron at once (negative U), and there the charge 0 lies 0.18 eV higher by a hydrogen-like estimate.", "At a charge of +1, it has 1 Ga at 1.88 Å and 1 Cd at 2.39 Å, where Se had 1 Ga at 2.41 Å, 2 Cd at 2.64 Å and 1 Ag at 2.65 Å (of which 1 Ag is now 3.83 Å away and 1 Cd is now 3.62 Å away), and lies 0.8 Å off the site. At a charge of −1, it has 1 Ga at 1.83 Å, 2 Cd at 2.57 to 2.72 Å and 1 Ag at 2.81 Å, where Se had 1 Ga at 2.41 Å, 2 Cd at 2.64 Å and 1 Ag at 2.65 Å, and lies 1.0 Å off the site, and 2 Cd atoms have moved 0.8 Å towards the defect's site.", "These energies put the crystal 2 meV per atom above its competing phases of other formulas, which is within the functional's error, so it is taken as level with them, which narrows the chemical potentials' range or fixes them."]}, "run_times": {"this_property": ["Our DFT code, r²SCAN single point, 2 runs (8 atoms): 9 s (75 k-points) and 14 s (200 k-points) on 4 vCPUs (AMD EPYC).", "Our DFT code, r²SCAN single point with band energies, 3 runs (8 atoms, 5×5×5 k-mesh): from 10 s (bands at 3 k-points) to 25 s (bands at 70 k-points) on 4 vCPUs (AMD EPYC), summing to 47 s.", "Our DFT code, HSE06 single point with band energies (8 atoms, 75 k-points, bands at 1 k-point): 47 s on 16 vCPUs (AMD EPYC).", "Our DFT code, r²SCAN DFPT Γ-point phonons, permittivity and Born charges with their ground state (8 atoms, 5×5×5 k-mesh, further k-points of its own for the field's response): 67 s on 16 vCPUs (AMD EPYC).", "pydefect, finite-size charge corrections, 10 runs: 2 to 3 s each on 4 vCPUs (AMD EPYC), summing to 23 s.", "Its runs, timed or not, include those on the perfect crystal, and any on an element, but not those behind its hull of competing phases."]}}